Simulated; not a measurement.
{"formula": "NiAuIn2", "space_group": "P-3m1", "property": "relaxed structure and formation energy", "method": {"name": "r²SCAN", "program": "our DFT code", "known_error": "On alloys and other crystals with few anions or none in our tests, it missed measured formation enthalpies by 0.05 eV per atom and volumes by 1.5% on average. Its competing phases and elements may have used any of our builds. Put on one zero, their energies agreed within 0.13 meV per atom in nine of ten, but about one magnetic run in fifty ended in another state."}, "notes": ["A learned potential took the relaxation's first steps, and DFT finished it. No distortion of lower symmetry was looked for, except any that an order of spins or orbitals brings, so the crystal may be unstable against one.", "The values with spin–orbit coupling rest on a further run, with no atom moved. All the others leave it out. In our tests on six compounds, our DFT code and VASP differed by 0.01 eV per atom on average in the coupling's effect on the formation energy.", "The hull is built from a list of measured and predicted phases of these elements, in the same method. Most of those were relaxed by a learned potential and then loosely by DFT, which in a few left the potential's cell as it was.", "In our tests the cohesive energies of 22 transition metals missed by 0.4 eV per atom on average, and a compound carries its elements' errors in proportion.", "The states at the Fermi level are averaged over about 0.1 eV.", "The formation energy is relative to ferromagnetic fcc Ni, fcc Au and tetragonal In.", "Our list of phases has no other structure of this formula, so none was compared."], "structure": {"cell": {"a": 4.176, "c": 5.209}, "sites": [["Ni", "1a", 0, 0, 0], ["Au", "1b", 0, 0, 0.5], ["In", "2d", "1/3", "2/3", 0.21]], "relaxed_in": "r²SCAN", "before_relaxation": {"source": "a calculated one, made by putting other elements into a structure from the Materials Project or the Crystallography Open Database and relaxing it with the learned potential PET-OMat", "space_group": "P-3m1", "cell": {"a": 4.236, "c": 5.255}, "sites": [["Ni", "1a", 0, 0, 0], ["Au", "1b", 0, 0, 0.5], ["In", "2d", "1/3", "2/3", 0.2074]]}}, "values": {"formation_energy_eV_per_atom": -0.22, "energy_above_hull_meV_per_atom": 31, "cohesive_energy_eV_per_atom": 3.44, "band_gap_eV": 0.0, "states_at_fermi_level_per_eV_per_atom": 0.4, "unenhanced_sommerfeld_coefficient_mJ_per_K2_per_mol_of_atoms": 0.94, "density_g_per_cm3": 10.24, "volume_Å3_per_atom": 19.67, "magnetic_order": "none", "formation_energy_with_spin_orbit_eV_per_atom": -0.231, "band_gap_with_spin_orbit_eV": 0.0, "states_at_fermi_level_with_spin_orbit_per_eV_per_atom": 0.4, "dimensions_of_bonding": 3, "is_polar": false, "nearest_neighbours_Å": {"Ni–Au": 2.6, "Ni–In": 2.65}, "neighbours": {"Ni": "2 Au at 2.60 Å and 6 In at 2.65 Å", "Au": "2 Ni at 2.60 Å and 6 In at 2.85 Å", "In": "3 Ni at 2.65 Å, 3 Au at 2.85 Å and 3 In at 3.26 Å"}, "lowest_mixture_of_other_formulas": [{"formula": "AuIn", "space_group": "Cmcm", "share_of_atoms": 0.5, "formation_energy_eV_per_atom": -0.28, "structure_is_from": "our own calculations"}, {"formula": "NiIn", "space_group": "P6/mmm", "share_of_atoms": 0.5, "formation_energy_eV_per_atom": -0.222, "structure_is_from": "the Materials Project"}], "energy_above_that_mixture_meV_per_atom": 31}, "notes_on_the_results": {"notes": ["No lower state came from starting with parallel or opposed spins."]}, "run_times": {"relaxation_and_ground_state": ["Our DFT code, r²SCAN single point, 8 runs: from 6 s (4 atoms, 576 k-points, light settings) to 14 s (8 atoms, 243 k-points, spin-polarised, light settings) on 4 vCPUs (AMD EPYC), summing to 65 s.", "Our DFT code, r²SCAN single point, 2 runs (8 atoms, 288 k-points, spin-polarised, light settings): 11 to 13 s each on 16 vCPUs (AMD EPYC).", "Our DFT code, r²SCAN relaxation (4 atoms, 525 k-points, 5 steps): 11 s on 4 vCPUs (AMD EPYC).", "Our DFT code, r²SCAN relaxation (4 atoms, 3,159 k-points, 5 steps): 12 s on 16 vCPUs (AMD EPYC).", "Our DFT code, r²SCAN single point with band energies (4 atoms, 800 k-points, bands at 330 k-points): 16 s on 4 vCPUs (AMD EPYC).", "Our DFT code, r²SCAN single point with density of states (4 atoms, 2,112 k-points): 21 s on 4 vCPUs (AMD EPYC).", "Our DFT code, r²SCAN+SOC single point with density of states (4 atoms, 2,112 k-points): 17 s on 16 vCPUs (AMD EPYC).", "Together these used 22 vCPU-minutes."]}}